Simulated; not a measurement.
{"conductor": "CoSi (B20)", "space_group": "P2_13 (198)", "shape": "a free-standing (111) film whose faces are the two unlike sides of one cut, with the upper ending in Co that, as cut, lies 0.71 Å above the next layer, of Si", "atoms_in_the_bare_cut's_repeat": "Co8Si8", "nominal_thickness_nm_at_r²SCAN's_lattice": 0.51, "series": ["The (111) films of CoSi (B20) whose faces are the two unlike sides of one cut, with the upper ending in Co that, as cut, lies 0.71 Å above the next layer, of Si"], "about": "The ballistic conductance counts the channels that are open along the current, with the atoms at rest. It's the most that this perfect periodic structure could pass, with ideal contacts, and isn't a resistivity: a real line conducts far less once it's longer than a mean free path, and roughness can scatter its surface's states most.", "method": "Plane-wave PAW DFT in VASP, in r²SCAN, PBEsol and RPBE, at 450 eV, with the datasets Si and Co, about 15 Å of vacuum and no dipole correction. The structure is r²SCAN's, and in PBEsol and RPBE it's scaled evenly to that method's own bulk volume, without being relaxed again. The self-consistent run, which gives the work function, has a Gaussian smearing of 0.06 eV, and k-points that span 60 Å or more. In its fixed potential we took the bands and their slopes at 446 k-points in r²SCAN, on a mesh that is 2 times as fine near the Fermi level. Our own script then continued each level linearly across its cell of that mesh, found the chemical potential at 300 K, and averaged the number of open channels over the electrons' energies. The bulk's values are calculated likewise, along the same direction. The nominal thickness is that of a layer that holds the conductor's atoms at the bulk's mean volume for an atom. The excess energy is at 0 K, over as much of the bulk crystal as its atoms make. 1 fΩ m² is 10⁻¹⁵ Ω m², and one quantum is 77.5 µS.", "structure_found_by": "It's a flat cut through the crystal. It keeps r²SCAN's bulk lattice along its plane, in the shortest repeat. PBEsol relaxed all its atoms, both as cut and from a shaken start with no symmetry. The shaken one ended no lower, to within 6 meV, so r²SCAN then relaxed the other. Longer repeats and other packings weren't searched, so it needn't be the lowest form, and a real film might reconstruct or break up. r²SCAN's relaxation has 0.1 eV of smearing, and k-points that span 40 Å or more. With those it also tried a start with parallel moments and one with mixed signs. The cell is 0.671 eV lower with moments, so it was relaxed again with them, and the other methods start from those. Each method's final run also started from larger moments, whose state is taken, with no further relaxation, if it's over 3 meV lower. Another magnetic order may be lower still.", "tests": "Our sums gave free electrons' exact conductance within 1% in one, two and three dimensions, but they can miscount at a node or a small gap, usually upwards, unless the mesh there is very fine. Several metals' bulk conductances are within about 1% of those that a second code, our DFT code, gave by another method, and CoSi's and CuAl2's within 3%. A finer mesh moved most tested bulks' by at most about 1%. In seven films, of Cu, Ru, Mo, NiAl, MoP, CoSi and NbAs, a cutoff of 600 eV, 5 Å more vacuum, denser k-points or a finer mesh for the bands moved r²SCAN's conductance by at most 1.1%, its excess energy by 0.4% and its work function by 0.03 eV (0.7%). ", "lab_check": "The conductance hasn't been checked against measurements. The work functions missed our check, on 24 clean faces of ten elements, in films of 1.5 nm or more, against Derry, Kern and Worth's recommended values (as arXiv:1902.07811 quotes them). On average r²SCAN's were 0.28 eV (5.9%) off, PBEsol's 0.20 eV (4.2%) and RPBE's 0.41 eV (8.7%), mostly too low, where our mark was 5%. Their changes between faces were 38 to 43% off, against a mark of 35%, though about 89% had the right sign.", "doubts": ["Some of these results are doubtful; see the notes after them."], "results": {"r²SCAN": {"ballistic_conductance_along": {"[10-1]": {"in_quanta_of_2e2_over_h_per_nm_of_width": 1.5, "per_area_of_the_cross_section_per_fOhm_m2": 0.23, "the_bulk's_per_fOhm_m2": 0.0659, "over_the_bulk's": 3.49, "quanta_with_the_chemical_potential_shifted_by_eV": {"-0.2": 0.94, "-0.1": 1.4, "+0.1": 1.33, "+0.2": 1.53}, "percent_in_the_up_spin": 100, "conductivity_over_the_bulk's_if_all_states_had_one_lifetime": 6.28}, "[1-21]": {"in_quanta_of_2e2_over_h_per_nm_of_width": 1.51, "per_area_of_the_cross_section_per_fOhm_m2": 0.231, "the_bulk's_per_fOhm_m2": 0.0665, "over_the_bulk's": 3.48, "quanta_with_the_chemical_potential_shifted_by_eV": {"-0.2": 0.919, "-0.1": 1.39, "+0.1": 1.31, "+0.2": 1.51}, "percent_in_the_up_spin": 100, "conductivity_over_the_bulk's_if_all_states_had_one_lifetime": 6.28}}, "density_of_states_at_the_chemical_potential_per_eV_and_atom_of_the_conductor": 0.201, "the_bulk's_density_of_states": 0.141, "mean_of_the_two_faces'_work_functions_eV": 4.85, "excess_energy_eV_per_atom": 0.584, "excess_energy_per_nominal_surface_J_m2": 2.25, "moments_in_the_atoms'_spheres_muB": {"least": -0.59, "most": 1.13, "sum": 6.24}}, "PBEsol": {"lengths_scaled_by": 1.0007, "ballistic_conductance_along": {"[10-1]": {"in_quanta_of_2e2_over_h_per_nm_of_width": 2.7, "per_area_of_the_cross_section_per_fOhm_m2": 0.413, "the_bulk's_per_fOhm_m2": 0.0761, "over_the_bulk's": 5.43, "quanta_with_the_chemical_potential_shifted_by_eV": {"-0.2": 1.81, "-0.1": 2.23, "+0.1": 2.4, "+0.2": 2.17}, "percent_in_the_up_spin": 44, "conductivity_over_the_bulk's_if_all_states_had_one_lifetime": 3.83}, "[1-21]": {"in_quanta_of_2e2_over_h_per_nm_of_width": 2.67, "per_area_of_the_cross_section_per_fOhm_m2": 0.408, "the_bulk's_per_fOhm_m2": 0.0768, "over_the_bulk's": 5.32, "quanta_with_the_chemical_potential_shifted_by_eV": {"-0.2": 1.81, "-0.1": 2.23, "+0.1": 2.4, "+0.2": 2.15}, "percent_in_the_up_spin": 44, "conductivity_over_the_bulk's_if_all_states_had_one_lifetime": 3.83}}, "density_of_states_at_the_chemical_potential_per_eV_and_atom_of_the_conductor": 0.954, "the_bulk's_density_of_states": 0.159, "mean_of_the_two_faces'_work_functions_eV": 4.89, "excess_energy_eV_per_atom": 0.685, "excess_energy_per_nominal_surface_J_m2": 2.63, "moments_in_the_atoms'_spheres_muB": {"least": -0.17, "most": 0.51, "sum": 2.66}}, "RPBE": {"lengths_scaled_by": 1.0161, "ballistic_conductance_along": {"[10-1]": {"in_quanta_of_2e2_over_h_per_nm_of_width": 2.1, "per_area_of_the_cross_section_per_fOhm_m2": 0.317, "the_bulk's_per_fOhm_m2": 0.0755, "over_the_bulk's": 4.2, "quanta_with_the_chemical_potential_shifted_by_eV": {"-0.2": 1.77, "-0.1": 1.38, "+0.1": 3.04, "+0.2": 2.59}, "percent_in_the_up_spin": 51, "conductivity_over_the_bulk's_if_all_states_had_one_lifetime": 3.84}, "[1-21]": {"in_quanta_of_2e2_over_h_per_nm_of_width": 2.11, "per_area_of_the_cross_section_per_fOhm_m2": 0.318, "the_bulk's_per_fOhm_m2": 0.0762, "over_the_bulk's": 4.17, "quanta_with_the_chemical_potential_shifted_by_eV": {"-0.2": 1.77, "-0.1": 1.37, "+0.1": 3.02, "+0.2": 2.57}, "percent_in_the_up_spin": 50, "conductivity_over_the_bulk's_if_all_states_had_one_lifetime": 3.84}}, "density_of_states_at_the_chemical_potential_per_eV_and_atom_of_the_conductor": 0.722, "the_bulk's_density_of_states": 0.172, "mean_of_the_two_faces'_work_functions_eV": 4.67, "excess_energy_eV_per_atom": 0.54, "excess_energy_per_nominal_surface_J_m2": 2.01, "moments_in_the_atoms'_spheres_muB": {"least": -0.23, "most": 0.84, "sum": 4.79}}, "PBEsol+SOC": {"no_result": "It's magnetic in PBEsol, and we added spin–orbit coupling only where there are no moments."}}, "agreement_on_the_conductance_per_area": {"[10-1]": {"range_across_methods_as_percent_of_their_mean": 57, "it_is": "above the bulk's in every method"}, "[1-21]": {"range_across_methods_as_percent_of_their_mean": 55, "it_is": "above the bulk's in every method"}}, "inside_the_film": {"about": "In r²SCAN. The shares of the conductance along [10-1] weigh each state by its projections on the atoms' spheres, which favour d orbitals.", "layers": 8, "spacings_of_the_top_layers_in_the_bulk_and_here_A": [[0.71, 0.551], [0.764, 0.727], [0.819, 0.839]], "percent_of_the_conductance_by_layer_from_the_top": [["Co", 23.7], ["Si3", 5.7], ["Co3", 20.4], ["Si", 1.4], ["Co", 7.9], ["Si3", 4.3], ["Co3", 33.0], ["Si", 3.6]]}, "structure_in_r²SCAN": {"repeat_A": [[6.1989, 0.0, 0.0], [3.0995, 5.3684, 0.0]], "currents'_directions": {"[10-1]": [1.0, 0.0, 0.0], "[1-21]": [0.0, -1.0, 0.0]}, "atoms_A": [["Si", 3.099, 1.789, 7.556], ["Co", 2.49, 3.965, 8.43], ["Co", 1.52, 0.174, 8.43], ["Co", 5.288, 1.23, 8.43], ["Si", 6.743, 5.028, 8.892], ["Si", 4.672, 3.326, 8.892], ["Si", 7.182, 2.383, 8.892], ["Co", 3.099, 1.789, 9.924], ["Si", 0.0, 0.0, 10.034], ["Co", 5.531, 2.277, 10.873], ["Co", 7.661, 3.652, 10.873], ["Co", 5.405, 4.808, 10.873], ["Si", 3.699, 3.345, 11.6], ["Si", 1.453, 1.531, 11.6], ["Si", 4.146, 0.493, 11.6], ["Co", 0.0, 0.0, 12.151]], "their_moments_muB": [0.01, 0.9, 0.9, 0.9, -0.04, -0.04, -0.04, 0.89, -0.04, 1.13, 1.13, 1.13, 0.01, 0.01, 0.01, -0.59]}, "notes_on_the_results": {"doubts": ["A start with moments didn't settle or gave no result, so a lower magnetic state may be missed.", "It has moments in r²SCAN, unlike the bulk in these runs. r²SCAN tends to overestimate a metal's moments, so they may be too large or spurious.", "The methods differ by over half on the largest moment, which is part of their spread."]}, "run_times": ["r²SCAN relaxation of a bulk crystal, in VASP, 2 runs (8 atoms): 38 to 70 s each on 16 vCPUs (AMD EPYC).", "r²SCAN bands of a bulk crystal, in VASP (8 atoms): 986 s on 32 vCPUs (Intel Xeon).", "PBEsol relaxation of a bulk crystal, in VASP, 2 runs (8 atoms): 15 to 37 s each on 16 vCPUs (AMD EPYC).", "PBEsol bands of a bulk crystal, in VASP (8 atoms): 560 s on 32 vCPUs (AMD EPYC).", "RPBE relaxation of a bulk crystal, in VASP, 2 runs (8 atoms): 25 to 71 s each on 16 vCPUs (AMD EPYC).", "RPBE bands of a bulk crystal, in VASP (8 atoms): 476 s on 32 vCPUs (Intel Xeon).", "PBEsol bands with spin–orbit coupling of a bulk crystal, in VASP (8 atoms): 2,521 s on 32 vCPUs (AMD EPYC).", "PBEsol relaxation of a film, in VASP, 2 runs (16 atoms): 519 to 910 s each on 16 vCPUs (Intel Xeon).", "r²SCAN relaxation of a film, in VASP, 2 runs (16 atoms): 650 to 1,251 s each on 16 vCPUs (AMD EPYC).", "r²SCAN single point of a film, in VASP, 4 runs (16 atoms): 898 to 10,787 s each on 16 vCPUs (Intel Xeon).", "r²SCAN relaxation of a film, in VASP, which ended unfinished (16 atoms): 3,045 s on 16 vCPUs (AMD EPYC).", "r²SCAN bands of a film, in VASP (16 atoms): 37,139 s on 16 vCPUs (AMD EPYC).", "r²SCAN single point of a bulk crystal, in VASP (8 atoms): 308 s on 16 vCPUs (AMD EPYC).", "PBEsol bands of a film, in VASP (16 atoms): 9,575 s on 16 vCPUs (AMD EPYC).", "PBEsol single point of a film, in VASP (16 atoms): 349 s on 16 vCPUs (Intel Xeon).", "PBEsol single point of a bulk crystal, in VASP (8 atoms): 90 s on 16 vCPUs (Intel Xeon).", "RPBE bands of a film, in VASP (16 atoms): 13,311 s on 16 vCPUs (AMD EPYC).", "RPBE single point of a film, in VASP (16 atoms): 367 s on 16 vCPUs (AMD EPYC).", "RPBE single point of a bulk crystal, in VASP (8 atoms): 104 s on 16 vCPUs (Intel Xeon)."]}